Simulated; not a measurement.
{"formula": "Mo4Cr2Al3C3", "space_group": "C2/c", "property": "plasma frequency and Fermi velocity", "method": {"name": "r²SCAN", "program": "The DFT code and BoltzTraP2 26.3.1", "known_error": "In our tests on 28 metals, its plasma frequencies missed the measured ones by 13% in the median and were mostly too high, most of all in the magnets Fe and FeSn, at 1.7 and 2.6 times the measured."}, "notes": ["BoltzTraP2 interpolated the bands from 1469 irreducible k-points. The sums over the Fermi surface are at 300 K, without spin–orbit coupling. The plasma frequency is Drude's, unscreened. All electrons are taken to have one mean free path λ, which isn't calculated. Correlations that make electrons heavier are left out.", "These are the figures of the magnetic order that is given, and can change much with that order.", "The remaining notes are on the crystal's structure and ground state.", "r²SCAN puts the magnetic metals Cr, Fe and Co too low in energy beside many of their compounds, so one that has been made can seem unstable, most of all where that element is among its competing phases.", "r²SCAN can give a metal moments that are too large, or that the real one lacks, and can choose the wrong order."], "structure": {"cell": {"a": 8.912, "b": 5.138, "c": 13.697, "beta": 102.64}, "sites": [["Mo", "8f", 0.1128, 0.0827, 0.0881], ["Mo", "8f", 0.2198, 0.0844, 0.4118], ["Cr", "8f", 0.0546, 0.4158, 0.9113], ["Al", "4e", 0, 0.9099, 0.25], ["Al", "8f", 0.1626, 0.4215, 0.25], ["C", "4c", 0.25, 0.25, 0], ["C", "8f", 0.0805, 0.2587, 0.5001]], "relaxed_in": "r²SCAN", "starting_structure": "a calculated one from the Open Quantum Materials Database"}, "values": {"plasma_frequency_eV": 2.47, "rms_fermi_velocity_1e5_m_per_s": 2.69, "resistivity_times_mean_free_path_1e-16_ohm_m2": 23.8, "lowest_plasma_frequency_eV": 2.01, "highest_plasma_frequency_eV": 2.76, "resistivity_times_mean_free_path_along_best_axis_1e-16_ohm_m2": 21.0, "resistivity_times_mean_free_path_along_worst_axis_1e-16_ohm_m2": 29.8, "spin_polarisation_of_current_percent": -56}, "ground_state": {"method": "r²SCAN", "program": "dft", "energy_above_hull_meV_per_atom": 58, "magnetic_order": "ferromagnetic"}, "notes_on_the_results": {"notes": ["The plasma frequency is 2.76 eV at 4° from a, 2.58 along b and 2.01 at 4° from the normal to the ab plane, with a root mean square of 2.47.", "The resistivity times λ is 21.0 × 10⁻¹⁶ Ω m² at 3° from a, 22.2 along b and 29.8 at 3° from the normal to the ab plane, with a harmonic mean of 23.8.", "The mean plasma frequency is 1.17 eV for the majority spin and 2.18 eV for the minority spin, which add in squares. In these sums the two spins have 0.21 and 0.21 states per eV and atom, with root-mean-square velocities of 1.79 and 3.36 × 10⁵ m/s. With one relaxation time, the current's spin polarisation is 56%, in favour of the minority spin."]}, "run_times": {"this_property": ["r²SCAN single point with band energies, 11 runs (24 atoms, 300 k-points, spin-polarised): from 44 s (bands at 70 k-points) to 3.2 min (bands at 367 k-points) on 16 vCPUs, summing to 17 min.", "BoltzTraP2, band interpolation and Boltzmann transport, 4 runs (24 atoms): from 3 s (23 bands, 70 irreducible k-points) to 12 s (24 bands, 1,469 irreducible k-points) on 4 vCPUs (AMD EPYC), summing to 23 s.", "Together these used 4.6 vCPU-hours."]}}